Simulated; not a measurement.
{"formula": "Bi5Ru2O12", "space_group": "C2/m", "property": "effective masses", "method": {"name": "r²SCAN without spin–orbit coupling or phonons, as the bare bands' conductivity masses, averaged over each edge's carriers at 300 K", "program": "The DFT code and BoltzTraP2 26.3.1", "known_error": "We have no test on magnets, whose masses depend strongly on the functional."}, "notes": ["A carrier's mass is the harmonic mean over directions.", "The distance to the next band is the least at one k-point, among the states within 0.1 eV of the edge.", "The masses are averaged over magnetic domains.", "Spin–orbit coupling on its heavy atoms can change the masses markedly.", "The moments are held in their order, which a real crystal may have lost at 300 K. Another order, even of nearly the same energy, can halve or double a heavy mass.", "The remaining notes are on the crystal's structure and ground state.", "The magnetic orders were compared without spin–orbit coupling, which is strong on Ru, and can change which is lowest.", "r²SCAN can choose the wrong magnetic order, or give one to a crystal that really has none."], "caution": "Some of these results are doubtful; see the notes after them.", "values": {"electron_mass_mₑ": 2.5, "electron_masses_by_direction_mₑ": {"at 14° from a": 1.2, "along b": 5.0, "at 14° from the normal to the ab plane": 6.0}, "electron_density_of_states_mass_mₑ": 3.7, "effective_density_of_conduction_states_at_300_K_per_cm3": 1.8e+20, "distance_to_the_next_conduction_band_of_its_spin_eV": 0.11, "hole_mass_mₑ": 2.4, "hole_masses_by_direction_mₑ": {"along c": 1.2, "normal to the bc plane": 3.4, "along b": 7.9}, "hole_density_of_states_mass_mₑ": 4.9, "effective_density_of_valence_states_at_300_K_per_cm3": 2.7e+20, "distance_to_the_next_valence_band_of_its_spin_eV": 0.0}, "structure": {"cell": {"a": 12.797, "b": 5.94, "c": 7.562, "beta": 107.76}, "sites": [["Bi", "2a", 0, 0, 0], ["Bi", "4i", 0.3051, 0, 0.1466], ["Bi", "4i", 0.3063, 0, 0.6701], ["Ru", "4h", 0, 0.2359, 0.5], ["O", "4i", -0.0025, 0, 0.6851], ["O", "4i", 0.4988, 0, 0.6689], ["O", "8j", 0.1542, 0.2509, 0.0813], ["O", "8j", 0.1596, 0.2522, 0.5887]], "relaxed_in": "r²SCAN", "starting_structure": "a calculated one from the Alexandria database"}, "ground_state": {"method": "r²SCAN", "program": "dft", "energy_above_hull_meV_per_atom": 22, "magnetic_order": "antiferromagnetic"}, "notes_on_the_results": {"notes": ["The gap of these bands, 0.74 eV, is well under HSE06's, 1.58, so their edges may be other states than the real ones, or have other shapes.", "The magnetic cell is twice as large as the crystal's primitive cell. That folds the bands, so the next band can be the same one, brought from another wavevector.", "The remaining notes are on the crystal's structure and ground state.", "The ground state's band edges weren't searched for again with spin–orbit coupling, so its gap with that may be too wide.", "Without a U, the gap in r²SCAN of a compound with moments on an open d shell can be several times too narrow."]}, "run_times": {"this_property": ["r²SCAN single point with band energies, 5 runs (38 atoms, 80 k-points, spin-polarised): from 1.8 min (bands at 55 k-points) to 4.3 min (bands at 267 k-points) on 16 vCPUs, summing to 16 min.", "BoltzTraP2, band interpolation and Boltzmann transport (38 atoms, 20 bands, 575 irreducible k-points): 11 s on 4 vCPUs (AMD EPYC).", "Together these used 4.3 vCPU-hours."]}}